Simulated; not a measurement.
{"series": "Selective deposition: a molecule's loss from a layer of triazole [1,2,4-triazole] on each surface, by H₂O [water]", "what_changes": "the surface", "about": "These values are gathered from the members' own records, and the series may have further members that aren't given here. A pair of members is compared in the methods that have both. The methods disagree on it if two put it in opposite orders, each by more than any stated margin, and it's otherwise too close to tell if one is within that margin. Signs are counted likewise. A percentage is null where the mean size is within the margin. Agreement between methods doesn't show that they're right.", "quantities": [{"quantity": "the energy of the fastest reaction's top, from the reactants, in eV", "methods_and_checks": ["Each member is the first loss from one small, full layer, of a molecule from its better-held half (or of the nearest pairs, for a disulfide). A molecule's going back as it came is left out of the losses by heat. Which sorts were searched depends on what lies near those molecules, such as a proton of the face's, so a difference between members may be their packings' doing. A lower path, or another reaction altogether, may exist. Plane-wave PAW DFT on slabs in the DFT code. Learned potentials proposed the structures, r²SCAN+rVV10 converged them, and any other method is a single point on those. Energies have no zero-point terms. The fastest of the searched reactions is taken for each member, by transition-state theory at 250 °C and 10 Pa, so its sort can change along the series. No rate can exceed the gas's collisions with a site. A star marks what is bound to the surface, and an amorphous face is one small patch, whose sites may not be typical. A product can fall back until its by-product leaves, or until a further step uses it up, which is assumed to take a second. An H atom that splits off an arriving molecule on a metal is assumed not to return. This method's transition states missed our check against measurements: r²SCAN+rVV10 put 18 of 19, mostly of small molecules on silicon and metals, lower against the gas than experiments do, and was off by 0.38 eV on average (76% of their mean size, or 3.7 decades in a rate at 250 °C), and rev-vdW-DF2 by 0.30 eV (59%). A second check judged r²SCAN+rVV10's mean errors by pass marks that we fixed beforehand. Its measurements are mostly of small molecules, and its desorptions mostly of weakly bound ones, near 200 K. The 55 free-energy barriers to desorption from metals were 22% off, mostly too high, which passes, but is no better than guessing one value for all (rev-vdW-DF2 was 30% off, mostly too low, and misses). Without Au and Ag r²SCAN+rVV10's error is 32%, which would miss. The 31 on bare oxides and graphite were 18% off, which passes (rev-vdW-DF2 was 29% off, and misses). The 20 prefactors of desorption were 1.5 decades off, mostly too high, which only just passes, but is no better than guessing one value for all. The 16 free-energy barriers to a first reaction on metals were 26% off, mostly too low, which misses (rev-vdW-DF2 was 26% off, mostly too low, and misses). The 14 free-energy barriers to a layer's decomposition on metals were 51% off, mostly too high, which misses, and is no better than guessing one value for all (rev-vdW-DF2 was 50% off, and misses). The worst was four times too high, in a perfect layer that left its fragments no free site, and 3 more layers gave no value. The 10 chances that a precursor reacts at a collision were 4.2 decades off, too high in 8, which misses, and is no better than guessing one value for all (rev-vdW-DF2 was 4.0 decades off, too high in 8, and misses). About half of those references are our estimates from the dose that saturates a face, whereas the calculation is for its best site. The 12 chances that H₂ or CH₄ reacts at a collision with a metal were 1.6 decades off, too high in 12, which passes (rev-vdW-DF2 was 1.0 decades off, too high in 10, and passes). The 43 full layers' densities were 27% off, which misses. On metals the outcome was right for 42 of 43 molecules that react on heating, and 18 of 27 that leave whole, which misses. Another 5 of its slowest cases hadn't ended. No rate was checked for a precursor of Mo, Ru or Hf, on a native oxide, or for any precursor on a layer. These are calculated steps on ideal slabs, and no forecast of whether or where a film grows, even where the methods agree. A rule that we built on such steps called 22 of 50 published cases of selective deposition rightly (44%), where always saying “no selectivity” gets 25."], "members": [{"member": "amorphous Si₃N₄ with 4.3 NH₂ and 4.3 NH per nm²", "note": "C₂H₂N₃* + H₂O → triazole + OH*. Another proposed path, which might be lower, came to nothing in DFT. A stretch of its way has no located saddle, and a higher one may lie there. One of its bonds parts where no saddle was located, so its saddle is that of another stage. The layer is crowded, in that its weakest molecule gains 0.5 eV less than a lone one in r²SCAN+rVV10. Any one molecule's loss can relieve that, so a fast loss may only thin the layer.", "r²SCAN+rVV10": 1.52, "rev-vdW-DF2": 1.54, "optB88-vdW": 1.55, "HSE06-D3(BJ)": 1.75, "ωB97M-V": 1.67}, {"member": "bare Cu(111)", "note": "C₂H₂N₃* + H₂O → triazole + OH*. Its top is no saddle, but a structure on the way that stands in for one, so it's rough. An estimate of a top's vibrations is raised by 0.13 eV at 500 K, which is the median excess of the calculated ones in like losses. In r²SCAN+rVV10 its products lie 0.68 eV above that top, which can matter more to its rate. Its cell is the wider one. The face has rearranged under the bound molecule, in that 2 of its Cu–N bonds parted. The binding includes that, and no barrier to it was searched for. The layer is crowded, in that its weakest molecule gains 0.3 eV less than a lone one in r²SCAN+rVV10. Any one molecule's loss can relieve that, so a fast loss may only thin the layer.", "r²SCAN+rVV10": -0.04, "rev-vdW-DF2": 0.09, "optB88-vdW": 0.03}], "agreement": {"margin": 0.03, "all methods": {"on_each_member's_sign": {"agree": 1, "disagree": 1}, "on_each_pair's_order": {"agree": 1, "disagree": 0}}, "rev-vdW-DF2 against r²SCAN+rVV10": {"on_each_member's_sign": {"agree": 1, "disagree": 1}, "on_each_pair's_order": {"agree": 1, "disagree": 0}, "mean_difference": 0.075, "mean_absolute_difference_as_percent_of_the_mean_size": 9.6, "mean_absolute_difference_in_changes_between_members_as_percent_of_their_mean_size": 7.1}, "optB88-vdW against r²SCAN+rVV10": {"on_each_member's_sign": {"agree": 1, "disagree": 0, "too_close_to_tell": 1}, "on_each_pair's_order": {"agree": 1, "disagree": 0}, "mean_difference": 0.05, "mean_absolute_difference_as_percent_of_the_mean_size": 6.4, "mean_absolute_difference_in_changes_between_members_as_percent_of_their_mean_size": 2.6}}}, {"quantity": "the fastest reaction's barrier from the bound molecule, in eV", "methods_and_checks": ["Each member is the first loss from one small, full layer, of a molecule from its better-held half (or of the nearest pairs, for a disulfide). A molecule's going back as it came is left out of the losses by heat. Which sorts were searched depends on what lies near those molecules, such as a proton of the face's, so a difference between members may be their packings' doing. A lower path, or another reaction altogether, may exist. Plane-wave PAW DFT on slabs in the DFT code. Learned potentials proposed the structures, r²SCAN+rVV10 converged them, and any other method is a single point on those. Energies have no zero-point terms. The fastest of the searched reactions is taken for each member, by transition-state theory at 250 °C and 10 Pa, so its sort can change along the series. No rate can exceed the gas's collisions with a site. A star marks what is bound to the surface, and an amorphous face is one small patch, whose sites may not be typical. A product can fall back until its by-product leaves, or until a further step uses it up, which is assumed to take a second. An H atom that splits off an arriving molecule on a metal is assumed not to return. This method's transition states missed our check against measurements: r²SCAN+rVV10 put 18 of 19, mostly of small molecules on silicon and metals, lower against the gas than experiments do, and was off by 0.38 eV on average (76% of their mean size, or 3.7 decades in a rate at 250 °C), and rev-vdW-DF2 by 0.30 eV (59%). A second check judged r²SCAN+rVV10's mean errors by pass marks that we fixed beforehand. Its measurements are mostly of small molecules, and its desorptions mostly of weakly bound ones, near 200 K. The 55 free-energy barriers to desorption from metals were 22% off, mostly too high, which passes, but is no better than guessing one value for all (rev-vdW-DF2 was 30% off, mostly too low, and misses). Without Au and Ag r²SCAN+rVV10's error is 32%, which would miss. The 31 on bare oxides and graphite were 18% off, which passes (rev-vdW-DF2 was 29% off, and misses). The 20 prefactors of desorption were 1.5 decades off, mostly too high, which only just passes, but is no better than guessing one value for all. The 16 free-energy barriers to a first reaction on metals were 26% off, mostly too low, which misses (rev-vdW-DF2 was 26% off, mostly too low, and misses). The 14 free-energy barriers to a layer's decomposition on metals were 51% off, mostly too high, which misses, and is no better than guessing one value for all (rev-vdW-DF2 was 50% off, and misses). The worst was four times too high, in a perfect layer that left its fragments no free site, and 3 more layers gave no value. The 10 chances that a precursor reacts at a collision were 4.2 decades off, too high in 8, which misses, and is no better than guessing one value for all (rev-vdW-DF2 was 4.0 decades off, too high in 8, and misses). About half of those references are our estimates from the dose that saturates a face, whereas the calculation is for its best site. The 12 chances that H₂ or CH₄ reacts at a collision with a metal were 1.6 decades off, too high in 12, which passes (rev-vdW-DF2 was 1.0 decades off, too high in 10, and passes). The 43 full layers' densities were 27% off, which misses. On metals the outcome was right for 42 of 43 molecules that react on heating, and 18 of 27 that leave whole, which misses. Another 5 of its slowest cases hadn't ended. No rate was checked for a precursor of Mo, Ru or Hf, on a native oxide, or for any precursor on a layer. These are calculated steps on ideal slabs, and no forecast of whether or where a film grows, even where the methods agree. A rule that we built on such steps called 22 of 50 published cases of selective deposition rightly (44%), where always saying “no selectivity” gets 25."], "members": [{"member": "amorphous Si₃N₄ with 4.3 NH₂ and 4.3 NH per nm²", "note": "C₂H₂N₃* + H₂O → triazole + OH*. Another proposed path, which might be lower, came to nothing in DFT. A stretch of its way has no located saddle, and a higher one may lie there. One of its bonds parts where no saddle was located, so its saddle is that of another stage. The layer is crowded, in that its weakest molecule gains 0.5 eV less than a lone one in r²SCAN+rVV10. Any one molecule's loss can relieve that, so a fast loss may only thin the layer.", "r²SCAN+rVV10": 2.32, "rev-vdW-DF2": 2.25, "optB88-vdW": 2.3, "HSE06-D3(BJ)": 2.43, "ωB97M-V": 2.46}, {"member": "bare Cu(111)", "note": "C₂H₂N₃* + H₂O → triazole + OH*. Its top is no saddle, but a structure on the way that stands in for one, so it's rough. An estimate of a top's vibrations is raised by 0.13 eV at 500 K, which is the median excess of the calculated ones in like losses. In r²SCAN+rVV10 its products lie 0.68 eV above that top, which can matter more to its rate. Its cell is the wider one. The face has rearranged under the bound molecule, in that 2 of its Cu–N bonds parted. The binding includes that, and no barrier to it was searched for. The layer is crowded, in that its weakest molecule gains 0.3 eV less than a lone one in r²SCAN+rVV10. Any one molecule's loss can relieve that, so a fast loss may only thin the layer.", "r²SCAN+rVV10": 0.35, "rev-vdW-DF2": 0.25, "optB88-vdW": 0.24}], "agreement": {"margin": 0.03, "all methods": {"on_each_member's_sign": {"agree": 2, "disagree": 0}, "on_each_pair's_order": {"agree": 1, "disagree": 0}}, "rev-vdW-DF2 against r²SCAN+rVV10": {"on_each_member's_sign": {"agree": 2, "disagree": 0}, "on_each_pair's_order": {"agree": 1, "disagree": 0}, "mean_difference": -0.085, "mean_absolute_difference_as_percent_of_the_mean_size": 6.4, "mean_absolute_difference_in_changes_between_members_as_percent_of_their_mean_size": 1.5}, "optB88-vdW against r²SCAN+rVV10": {"on_each_member's_sign": {"agree": 2, "disagree": 0}, "on_each_pair's_order": {"agree": 1, "disagree": 0}, "mean_difference": -0.065, "mean_absolute_difference_as_percent_of_the_mean_size": 4.9, "mean_absolute_difference_in_changes_between_members_as_percent_of_their_mean_size": 4.6}}}, {"quantity": "the fastest reaction's effective free-energy barrier G at 250 °C and 10 Pa, in eV, such that its rate for a site is (kT/h) exp(−G/kT)", "methods_and_checks": ["Each member is the first loss from one small, full layer, of a molecule from its better-held half (or of the nearest pairs, for a disulfide). A molecule's going back as it came is left out of the losses by heat. Which sorts were searched depends on what lies near those molecules, such as a proton of the face's, so a difference between members may be their packings' doing. A lower path, or another reaction altogether, may exist. Plane-wave PAW DFT on slabs in the DFT code. Learned potentials proposed the structures, r²SCAN+rVV10 converged them, and any other method is a single point on those. Energies have no zero-point terms. The fastest of the searched reactions is taken for each member, by transition-state theory at 250 °C and 10 Pa, so its sort can change along the series. No rate can exceed the gas's collisions with a site. A star marks what is bound to the surface, and an amorphous face is one small patch, whose sites may not be typical. A product can fall back until its by-product leaves, or until a further step uses it up, which is assumed to take a second. An H atom that splits off an arriving molecule on a metal is assumed not to return. This method's transition states missed our check against measurements: r²SCAN+rVV10 put 18 of 19, mostly of small molecules on silicon and metals, lower against the gas than experiments do, and was off by 0.38 eV on average (76% of their mean size, or 3.7 decades in a rate at 250 °C), and rev-vdW-DF2 by 0.30 eV (59%). A second check judged r²SCAN+rVV10's mean errors by pass marks that we fixed beforehand. Its measurements are mostly of small molecules, and its desorptions mostly of weakly bound ones, near 200 K. The 55 free-energy barriers to desorption from metals were 22% off, mostly too high, which passes, but is no better than guessing one value for all (rev-vdW-DF2 was 30% off, mostly too low, and misses). Without Au and Ag r²SCAN+rVV10's error is 32%, which would miss. The 31 on bare oxides and graphite were 18% off, which passes (rev-vdW-DF2 was 29% off, and misses). The 20 prefactors of desorption were 1.5 decades off, mostly too high, which only just passes, but is no better than guessing one value for all. The 16 free-energy barriers to a first reaction on metals were 26% off, mostly too low, which misses (rev-vdW-DF2 was 26% off, mostly too low, and misses). The 14 free-energy barriers to a layer's decomposition on metals were 51% off, mostly too high, which misses, and is no better than guessing one value for all (rev-vdW-DF2 was 50% off, and misses). The worst was four times too high, in a perfect layer that left its fragments no free site, and 3 more layers gave no value. The 10 chances that a precursor reacts at a collision were 4.2 decades off, too high in 8, which misses, and is no better than guessing one value for all (rev-vdW-DF2 was 4.0 decades off, too high in 8, and misses). About half of those references are our estimates from the dose that saturates a face, whereas the calculation is for its best site. The 12 chances that H₂ or CH₄ reacts at a collision with a metal were 1.6 decades off, too high in 12, which passes (rev-vdW-DF2 was 1.0 decades off, too high in 10, and passes). The 43 full layers' densities were 27% off, which misses. On metals the outcome was right for 42 of 43 molecules that react on heating, and 18 of 27 that leave whole, which misses. Another 5 of its slowest cases hadn't ended. No rate was checked for a precursor of Mo, Ru or Hf, on a native oxide, or for any precursor on a layer. These are calculated steps on ideal slabs, and no forecast of whether or where a film grows, even where the methods agree. A rule that we built on such steps called 22 of 50 published cases of selective deposition rightly (44%), where always saying “no selectivity” gets 25."], "members": [{"member": "amorphous Si₃N₄ with 4.3 NH₂ and 4.3 NH per nm²", "note": "C₂H₂N₃* + H₂O → triazole + OH*. Another proposed path, which might be lower, came to nothing in DFT. A stretch of its way has no located saddle, and a higher one may lie there. One of its bonds parts where no saddle was located, so its saddle is that of another stage. In r²SCAN+rVV10 that rate is 10^-14.6 s⁻¹. The layer is crowded, in that its weakest molecule gains 0.5 eV less than a lone one in r²SCAN+rVV10. Any one molecule's loss can relieve that, so a fast loss may only thin the layer.", "r²SCAN+rVV10": 2.87, "rev-vdW-DF2": 2.89, "optB88-vdW": 2.9, "HSE06-D3(BJ)": 3.1, "ωB97M-V": 3.02}, {"member": "bare Cu(111)", "note": "C₂H₂N₃* + H₂O → triazole + OH*. Its top is no saddle, but a structure on the way that stands in for one, so it's rough. An estimate of a top's vibrations is raised by 0.13 eV at 500 K, which is the median excess of the calculated ones in like losses. In r²SCAN+rVV10 its products lie 0.68 eV above that top, which can matter more to its rate. In r²SCAN+rVV10 that rate is 10^0.4 s⁻¹. Its cell is the wider one. The face has rearranged under the bound molecule, in that 2 of its Cu–N bonds parted. The binding includes that, and no barrier to it was searched for. The layer is crowded, in that its weakest molecule gains 0.3 eV less than a lone one in r²SCAN+rVV10. Any one molecule's loss can relieve that, so a fast loss may only thin the layer.", "r²SCAN+rVV10": 1.31, "rev-vdW-DF2": 1.32, "optB88-vdW": 1.28}], "agreement": {"margin": 0.05, "all methods": {"on_each_member's_sign": {"agree": 2, "disagree": 0}, "on_each_pair's_order": {"agree": 1, "disagree": 0}}, "rev-vdW-DF2 against r²SCAN+rVV10": {"on_each_member's_sign": {"agree": 2, "disagree": 0}, "on_each_pair's_order": {"agree": 1, "disagree": 0}, "mean_difference": 0.015, "mean_absolute_difference_as_percent_of_the_mean_size": 0.7, "mean_absolute_difference_in_changes_between_members_as_percent_of_their_mean_size": 0.6}, "optB88-vdW against r²SCAN+rVV10": {"on_each_member's_sign": {"agree": 2, "disagree": 0}, "on_each_pair's_order": {"agree": 1, "disagree": 0}, "mean_difference": 0.0, "mean_absolute_difference_as_percent_of_the_mean_size": 1.4, "mean_absolute_difference_in_changes_between_members_as_percent_of_their_mean_size": 3.8}}}]}